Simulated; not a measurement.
{"formula": "CsRbVS3", "space_group": "C2/m", "property": "Bader charges", "method": {"name": "r²SCAN+rVV10, with Bader's analysis of the density", "program": "our DFT code", "known_error": "In our tests on over 100 crystals, our DFT code's and VASP's mean charges of an element differed by 0.01 e in the median, and by about 0.3 e at most, in perchlorates, where our DFT code's match a calculation with all the electrons."}, "notes": ["A Bader charge is not an oxidation state: in a salt it's usually smaller, and in an alloy it also counts how the atoms share the space.", "Our own script averages the atoms' charges, and gives any maximum of the density on a bond between two like atoms of a non-metal or metalloid to those atoms."], "caution": "The crystal's structure or ground state is in some doubt; see the notes after the results.", "values": {"mean_charges_e": {"Cs": 0.82, "Rb": 0.83, "V": 1.51, "S": -1.05}, "mean_basin_volumes_Å3": {"Cs": 38.5, "Rb": 28.4, "V": 10.4, "S": 36.0}}, "structure": {"cell": {"a": 13.49, "b": 7.053, "c": 9.813, "beta": 127.01}, "sites": [["Cs", "4i", 0.2077, 0, 0.8191], ["Rb", "4i", 0.4192, 0, 0.6483], ["V", "4i", 0.108, 0, 0.1674], ["S", "4g", 0, 0.2478, 0], ["S", "4i", 0.1107, 0, 0.3877], ["S", "4i", 0.2926, 0, 0.236]], "relaxed_in": "r²SCAN+rVV10", "starting_structure": "a calculated one from the Open Quantum Materials Database"}, "ground_state": {"method": "r²SCAN+rVV10", "program": "our DFT code", "energy_above_hull_meV_per_atom": 0, "magnetic_order": "none"}, "notes_on_the_results": {"notes": ["The remaining notes are on the crystal's structure and ground state.", "The crystal's relaxation began in space group P-1 with 12 atoms in the primitive cell, and ended within 0.03 Å of the higher symmetry of space group C2/m.", "At its size, the gap in r²SCAN+rVV10 is typically 20 to 40% too narrow, by our tests, and can be under half the real one."]}, "run_times": {"this_property": ["Our DFT code, r²SCAN+rVV10 single point with Bader charges (12 atoms, 120 k-points): 26 s on 16 vCPUs (AMD EPYC)."]}}